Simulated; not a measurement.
{"material": "amorphous Ge₂₈Te₆₀Se₁₂", "nominal_atomic_percent": {"Ge": 28.0, "Se": 12.0, "Te": 60.0}, "how_its_cells_were_made": "A learned potential (a NEP) cooled 6 melts of about 100 atoms (starting temperature 1200 K) at 0.7 K/ps, under 0.3 GPa, and another, PET-MAD, annealed them. VASP, in r²SCAN+rVV10 without spin, then relaxed each glass's atoms and volume at 0 K. The melts were cooled under a load, which was chosen to bring six trial glasses near their measured densities. So fast a quench leaves more disorder than a real glass has, and the composition may really crystallise or unmix.", "cell": "Number 4 of 6. One cell's values scatter about the glass's.", "atoms_in_the_cell": {"Ge": 28, "Se": 12, "Te": 60}, "structure": {"method": "A learned potential's quench, last relaxed in r²SCAN+rVV10 by our DFT code.", "cubic_cell_side_angstrom": 14.932, "positions_angstrom": {"Ge": [[2.84, 7.82, 3.05], [11.41, 14.38, 10.95], [12.29, 10.73, 9.99], [3.73, 2.65, 13.93], [9.19, 4.91, 0.89], [5.23, 9.97, 12.28], [2.58, 5.09, 9.03], [12.69, 12.36, 2.3], [3.75, 9.24, 9.14], [12.71, 3.86, 0.86], [3.85, 2.04, 10.58], [0.35, 0.73, 1.23], [2.07, 9.23, 13.66], [11.97, 9.85, 14.56], [12.78, 1.32, 8.35], [3.32, 2.36, 2.64], [6.02, 11.69, 8.94], [14.54, 7.34, 0.73], [3.12, 11.74, 3.88], [10.46, 3.06, 10.82], [8.76, 6.26, 9.83], [14.16, 8.54, 11.88], [7.14, 10.9, 5.52], [6.45, 6.4, 2.52], [0.15, 5.03, 6.23], [5.82, 5.11, 10.89], [10.47, 0.65, 1.1], [13.27, 7.71, 8.29]], "Se": [[12.47, 8.34, 1.41], [9.49, 8.26, 8.69], [11.11, 11.88, 0.58], [3.21, 10.64, 11.2], [2.51, 9.64, 4.74], [11.94, 14.07, 8.56], [10.89, 5.27, 10.11], [1.34, 8.94, 1.23], [12.02, 8.38, 10.82], [13.86, 10.51, 13.26], [5.86, 2.83, 11.65], [4.1, 11.28, 7.66]], "Te": [[12.93, 2.29, 10.8], [6.26, 13.65, 10.63], [1.61, 14.02, 7.33], [10.3, 11.91, 11.06], [7.16, 1.41, 5.87], [12.01, 6.58, 4.91], [2.86, 0.54, 0.52], [12.06, 10.14, 7.42], [14.55, 7.6, 5.72], [9.84, 2.64, 13.33], [12.95, 3.96, 5.11], [14.66, 11.91, 10.21], [9.04, 1.71, 9.14], [14.75, 5.09, 2.05], [14.82, 6.43, 13.23], [3.69, 14.45, 11.15], [3.52, 6.33, 11.31], [3.0, 6.8, 7.01], [1.79, 2.68, 12.04], [5.45, 12.83, 4.67], [8.9, 11.15, 3.61], [6.27, 4.59, 0.57], [9.02, 6.92, 2.65], [11.35, 5.44, 14.21], [13.27, 10.35, 3.85], [0.61, 2.08, 3.41], [4.33, 11.94, 1.54], [11.7, 14.52, 3.45], [8.87, 7.58, 6.32], [8.91, 0.05, 12.76], [10.63, 3.11, 2.46], [6.84, 2.64, 3.39], [1.24, 13.51, 4.55], [6.72, 0.46, 14.52], [0.43, 1.62, 7.66], [6.42, 9.26, 10.03], [7.99, 9.4, 0.17], [13.92, 13.91, 11.91], [8.33, 11.85, 7.64], [5.27, 8.74, 2.2], [5.82, 5.03, 4.65], [7.68, 6.32, 12.23], [6.8, 5.22, 8.47], [2.55, 4.7, 5.18], [6.86, 11.5, 13.68], [4.73, 0.27, 6.41], [9.79, 13.31, 5.19], [7.97, 14.87, 2.0], [14.08, 11.77, 6.12], [9.97, 8.79, 13.24], [10.81, 2.71, 7.2], [4.54, 7.91, 13.74], [6.28, 8.51, 6.08], [13.59, 1.74, 14.48], [2.79, 11.79, 14.21], [0.07, 13.02, 1.34], [0.59, 8.62, 9.63], [3.87, 2.86, 8.1], [3.3, 4.62, 0.94], [14.87, 4.68, 8.83]]}}, "density": {"method": "The volume that VASP's r²SCAN+rVV10 gave after the learned potential's quench.", "known_error": "It was about 4% under the measured density in 32 chalcogenide glasses and films.", "g_per_cm3": 5.31}, "thermal_conductivity": {"method": "Calculated by the harmonic theory of Allen and Feldman, in r²SCAN+rVV10 without spin, by our plane-wave PAW DFT code. That relaxed the cell's atoms again at its volume, to 0.003 eV/Å, and found its force constants by perturbation theory, at 300 eV and Γ. They were interpolated to 4×4×4 wavevectors. The long-ranged forces of the Born charges are left out in this cell, where the filled and empty levels at that k-point, which may be a defect's, lie within 0.5 eV, and the levels there are smeared by 0.05 eV. A mode's diffusivity sums its couplings to the others by the heat flux, and we gave that sum's delta function a Gaussian's standard deviation of 0.29 meV, which is four spacings of the lower half of the modes. The modes have Bose–Einstein statistics, and the structure is frozen at every temperature. Anharmonicity, the long free paths of sound waves, any electrons' heat and a film's interfaces are left out.", "known_error": "It usually reads low, and it failed its check on changes. For about 35 chalcogenide glasses and films at room temperature, it gave a median of about 0.75 of the measured value, and 0.6 to 1.15 for eight in ten. Most bulk selenides read about 0.7, as did Ge₂Sb₂Te₅, the best-measured film, while one laboratory's films and two Te-rich glasses mostly read high. It followed the changes among bulk Ge–Ga–Se glasses, but among like tellurides it did worse than assuming none. Other temperatures are unchecked, and many such glasses soften or crystallise below 600 K.", "at_300_k_w_per_m_k": 0.132, "along_x_y_and_z_at_300_k_w_per_m_k": [0.124, 0.14, 0.132], "by_temperature_w_per_m_k": {"100 K": 0.125, "150 K": 0.129, "200 K": 0.131, "250 K": 0.132, "300 K": 0.132, "400 K": 0.132, "500 K": 0.133, "600 K": 0.133}}, "run_times": ["r²SCAN+rVV10 relaxation, perturbation theory and Allen–Feldman sums in our DFT code (100 atoms): 2,928 s on 16 vCPUs (AMD EPYC)."]}